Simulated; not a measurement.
{"conductor": "Cu (fcc)", "boundary": "Σ11 (332)[1-10] symmetric tilt boundary", "disorientation_deg": 50.5, "guest": "O", "series": ["The resistance that guests add to the Σ11 (332)[1-10] symmetric tilt boundary of Cu (fcc)", "The resistance that O adds to conductors' grain boundaries"], "method": "Landauer transmission at zero bias between two semi-infinite perfect crystals, from plane-wave PAW DFT in our DFT code, in r²SCAN, PBEsol and LAK (the meta-GGA of Lebeda, Aschebrock and Kümmel), all on one structure. The junction's potential comes from a slab of 143 atoms, with about 15 Å or more of each crystal, k-points that span 38 Å or more, a Gaussian smearing of 0.1 eV and no search for lower electronic states. Each crystal's potential comes from a bulk run of its own. The plane waves fade out smoothly around 540 eV in r²SCAN, 510 eV in PBEsol and 570 eV in LAK. The conductance per area, G, is averaged over the electrons' energies at 300 K, with the atoms at rest, and is summed over 504 inequivalent k-points in r²SCAN, which the program refined. With G₁ and G₂ the perfect crystals' ballistic conductances, the specific resistance is 1/G − (1/G₁ + 1/G₂)/2, a formula that takes the arriving electrons' directions to be randomised. 1 fΩ m² is 10⁻¹⁵ Ω m². Those sizes and methods are of the cell with 3.34 guests per nm². The clean boundary has the same cutoffs, in its own repeat.", "structure_found_by": "The clean boundary is flat, ordered and at 0 K. 1,352 trials on interatomic potentials, ranked by the learned potential PET-MAD, proposed its forms. r²SCAN relaxed the best in a periodic bicrystal, whose boundaries are about 12 Å apart, and this is the lowest that ended soundly, or the simplest that ties with it. It was then set between two perfect crystals at r²SCAN's lattice, which were held at the offset of that bicrystal's grains, and r²SCAN relaxed the 25 Å between them again, in a slab with about 7 Å or more of each. At 0.83 guests per nm², a learned potential proposed the guest's sites, r²SCAN relaxed 6 of them, and the lowest sound one was taken. Each denser cell starts from that site in a smaller repeat, with no new search, so it needn't be the lowest form at its coverage, and whether it would form wasn't calculated. Every cell was relaxed as a bicrystal with guests at one of its two boundaries, whose grains could part and slide, and then between perfect crystals as the clean one was. The guests are an ordered array, and not a random one. The dilute guest had no moment over 0.1 μB, so no cell has spin.", "tests": "On 15 ordered grain boundaries in 11 conductors, 25 Å of each crystal in the slab changed the resistance by at most 0.5%. Relaxing a region about 10 Å thicker around each of those boundaries changed its resistance by at most 2%. As a second code, SIESTA with TBtrans repeated 200 of our smaller ordered boundaries in PBEsol, on the same structures and by the same formula. Of those, 95 had a guest, and 183 were drawn at random. It gave no result on 2 more. Our DFT code's whole resistance differed from SIESTA's by a median 1.3%, and by at most 20%. In seven null tests, in which the guest was the host's own atom in a shaken supercell, the resistance came within 1.5% of the clean boundary's, and our margin for a real change is twice that. Without the refined run, what the guests add in the main method moved by a median 0.2% of the clean boundary's resistance, and by at most 3%, in 51 cells of 19 cases. A null test at copper's coherent twin was then 3.6% off, so without that run the margin is 7% at a boundary that reflects under a tenth.", "lab_check": "We found no usable measurement of what a known amount of an impurity adds to a boundary's resistance. On elemental metals' clean boundaries this method missed its lab check, as in earlier studies, since real polycrystals resisted up to several times as much.", "the_dilute_site": {"about": "In r²SCAN, PBEsol and RPBE, on r²SCAN's structures, scaled to each method's lattice, at a fixed length and at 0 K. A negative energy favours the boundary over the guest's lowest site in the bulk. In 20 tests, twice the area moved such an energy by about 0.04 eV on average (3 to 6% of the mean size), and by 0.2 eV at most. The lab check above isn't of these energies.", "sort": "an added atom", "distance_from_the_boundary's_plane_A": 0.5, "segregation_energy_eV": {"r²SCAN": -1.0, "PBEsol": -1.06, "RPBE": -0.84}}, "by_coverage": [{"guests_per_nm2": 0.83, "guests'_spacing_along_their_rows_and_between_those_A": [10.1, 11.9], "doubts": ["Some of these results are doubtful; see the notes after them."], "results": {"r²SCAN": {"specific_resistance_fOhm_m2": 0.267, "conductance_per_fOhm_m2": 0.863, "perfect_crystal's_ballistic_conductance_per_fOhm_m2": 1.12, "percent_of_channels_reflected": 23.0, "program's_estimate_of_the_k_sum's_error_in_the_conductance_percent": 0.4}, "PBEsol": {"specific_resistance_fOhm_m2": 0.265, "conductance_per_fOhm_m2": 0.8647, "perfect_crystal's_ballistic_conductance_per_fOhm_m2": 1.12, "percent_of_channels_reflected": 22.9, "program's_estimate_of_the_k_sum's_error_in_the_conductance_percent": 0.3}, "LAK": {"specific_resistance_fOhm_m2": 0.272, "conductance_per_fOhm_m2": 0.8585, "perfect_crystal's_ballistic_conductance_per_fOhm_m2": 1.12, "percent_of_channels_reflected": 23.4, "program's_estimate_of_the_k_sum's_error_in_the_conductance_percent": 0.3}}, "clean_boundary's_specific_resistance_fOhm_m2": {"r²SCAN": 0.183, "PBEsol": 0.182, "LAK": 0.187}, "added_resistance_fOhm_m2": {"r²SCAN": 0.084, "PBEsol": 0.084, "LAK": 0.086}, "added_as_percent_of_the_clean": {"r²SCAN": 46, "PBEsol": 46, "LAK": 46}, "agreement": "All 3 methods with a value have it raise the resistance, by 46%.", "in_r²SCAN": {"guest's_neighbours_within_1.25_times_its_shortest_bonds_A": {"Cu": [2.08, 2.08, 2.08, 2.12, 2.15, 2.15, 2.53, 2.53]}, "widening_over_the_clean_boundary_A": 0.02, "grains'_slide_from_the_start_A": 0.02, "largest_change_in_a_distance_under_3.5_A_from_the_start_A": 0.04, "guest's_Bader_charge_e": -1.12}, "notes_on_the_results": {"doubts": ["In r²SCAN and PBEsol and LAK this cell or the clean one lacks the second, refined self-consistent run, so their difference is less sure."]}}, {"guests_per_nm2": 3.34, "guests'_spacing_along_their_rows_and_between_those_A": [2.5, 11.8], "doubts": ["Some of these results are doubtful; see the notes after them."], "results": {"r²SCAN": {"specific_resistance_fOhm_m2": 0.473, "conductance_per_fOhm_m2": 0.7333, "perfect_crystal's_ballistic_conductance_per_fOhm_m2": 1.12, "percent_of_channels_reflected": 34.7, "program's_estimate_of_the_k_sum's_error_in_the_conductance_percent": 0.4}, "PBEsol": {"specific_resistance_fOhm_m2": 0.466, "conductance_per_fOhm_m2": 0.7372, "perfect_crystal's_ballistic_conductance_per_fOhm_m2": 1.12, "percent_of_channels_reflected": 34.3, "program's_estimate_of_the_k_sum's_error_in_the_conductance_percent": 0.4}, "LAK": {"specific_resistance_fOhm_m2": 0.48, "conductance_per_fOhm_m2": 0.7291, "perfect_crystal's_ballistic_conductance_per_fOhm_m2": 1.12, "percent_of_channels_reflected": 35.0, "program's_estimate_of_the_k_sum's_error_in_the_conductance_percent": 0.4}}, "clean_boundary's_specific_resistance_fOhm_m2": {"r²SCAN": 0.183, "PBEsol": 0.182, "LAK": 0.187}, "added_resistance_fOhm_m2": {"r²SCAN": 0.29, "PBEsol": 0.284, "LAK": 0.293}, "added_as_percent_of_the_clean": {"r²SCAN": 159, "PBEsol": 156, "LAK": 157}, "agreement": "All 3 methods with a value have it raise the resistance, by 156% to 159%.", "in_r²SCAN": {"guest's_neighbours_within_1.25_times_its_shortest_bonds_A": {"Cu": [2.08, 2.1, 2.11, 2.11, 2.17, 2.17, 2.52, 2.52], "O": [2.53, 2.53]}, "widening_over_the_clean_boundary_A": 0.06, "grains'_slide_from_the_start_A": 0.14, "largest_change_in_a_distance_under_3.5_A_from_the_start_A": 0.19, "guest's_Bader_charge_e": -1.1}, "notes_on_the_results": {"doubts": ["In r²SCAN and PBEsol and LAK this cell or the clean one lacks the second, refined self-consistent run, so their difference is less sure."]}}], "the_boundary": {"about": "In r²SCAN, for the clean boundary in the periodic bicrystal. A bond joins atoms within 3.05 Å. An atom is disturbed if its neighbours lie, as a root mean square, over a tenth of the shortest bond from their places in either grain.", "lattice_constants_A": [3.576, 3.576, 3.576], "energy_J_m2": 0.771, "excess_volume_A3_per_A2": 0.24, "repeat's_area_A2": 30.0, "the_boundary's_plane_is": "a glide plane", "disturbed_atoms_per_nm2": 40.0, "net_bonds_missing_per_nm2": 13.3, "shortest_distances_A": {"bicrystal": {"Cu–Cu": 2.35}, "bulk": {"Cu–Cu": 2.53}}}, "structure_at_3.34_guests_per_nm2": {"guest's_place_among_the_atoms_between_counted_from_0": 32, "repeat_in_the_plane_A": [[2.5284, 0.0, 0.0], [0.0, 11.8591, 0.0]], "lower_crystal": {"fills_the_heights_below_A": -0.264, "vectors_A": [[-2.5284, 0.0, 0.0], [0.0, -11.8591, 0.0], [1.2642, 2.1562, 0.3812]], "atoms_A": [["Cu", 0.001, 8.885, 6.025]]}, "atoms_between_A": [["Cu", 0.0, 9.962, -0.075], ["Cu", 1.264, 0.257, 0.306], ["Cu", 0.0, 2.411, 0.69], ["Cu", 1.264, 4.569, 1.067], ["Cu", 0.0, 6.727, 1.448], ["Cu", 1.264, 8.884, 1.831], ["Cu", -0.001, 11.038, 2.219], ["Cu", 1.263, 1.329, 2.601], ["Cu", -0.001, 3.49, 2.976], ["Cu", 1.263, 5.649, 3.351], ["Cu", -0.001, 7.806, 3.734], ["Cu", 1.263, 9.959, 4.125], ["Cu", -0.002, 0.244, 4.517], ["Cu", 1.263, 2.404, 4.876], ["Cu", -0.002, 4.57, 5.255], ["Cu", 1.262, 6.729, 5.633], ["Cu", -0.002, 8.885, 6.028], ["Cu", 1.262, 11.016, 6.442], ["Cu", -0.002, 1.32, 6.786], ["Cu", 1.262, 3.474, 7.145], ["Cu", -0.002, 5.643, 7.531], ["Cu", 1.261, 7.822, 7.918], ["Cu", -0.003, 9.932, 8.383], ["Cu", 1.261, 0.255, 8.695], ["Cu", -0.003, 2.405, 9.065], ["Cu", 1.261, 4.516, 9.415], ["Cu", -0.003, 6.711, 9.746], ["Cu", 1.261, 8.917, 10.356], ["Cu", -0.003, 11.084, 10.607], ["Cu", 1.261, 1.416, 10.978], ["Cu", -0.003, 3.463, 11.483], ["Cu", 1.261, 5.563, 11.563], ["O", -0.003, 7.744, 11.569], ["Cu", 1.261, 11.616, 12.665], ["Cu", -0.003, 9.463, 12.734], ["Cu", 1.261, 7.27, 13.263], ["Cu", -0.003, 4.964, 13.594], ["Cu", 1.261, 2.745, 13.647], ["Cu", -0.003, 0.759, 14.476], ["Cu", 1.261, 10.394, 14.769], ["Cu", -0.003, 8.264, 15.139], ["Cu", 1.261, 6.072, 15.469], ["Cu", -0.003, 3.849, 15.769], ["Cu", 1.261, 1.778, 16.301], ["Cu", -0.003, 11.458, 16.686], ["Cu", 1.262, 9.301, 17.051], ["Cu", -0.002, 7.134, 17.393], ["Cu", 1.262, 4.962, 17.714], ["Cu", -0.002, 2.84, 18.166], ["Cu", 1.262, 0.681, 18.572], ["Cu", -0.002, 10.373, 18.951], ["Cu", 1.263, 8.207, 19.312], ["Cu", -0.001, 6.043, 19.656], ["Cu", 1.263, 3.906, 20.058], ["Cu", -0.001, 1.754, 20.464], ["Cu", 1.263, 11.451, 20.847], ["Cu", -0.001, 9.284, 21.22], ["Cu", 1.264, 7.122, 21.583], ["Cu", 0.0, 4.974, 21.967], ["Cu", 1.264, 2.824, 22.362], ["Cu", 0.0, 0.664, 22.746], ["Cu", 1.265, 10.36, 23.125], ["Cu", 0.0, 8.2, 23.5], ["Cu", 1.265, 6.046, 23.881], ["Cu", 0.001, 3.893, 24.267]], "upper_crystal": {"fills_the_heights_above_A": 24.455, "vectors_A": [[2.5284, 0.0, 0.0], [0.0, 11.8591, 0.0], [-1.2642, -2.1562, 0.3812]], "atoms_A": [["Cu", 0.001, 2.813, 18.166]]}}, "run_times": ["r²SCAN relaxation between two leads, in our DFT code (100 atoms): 18 s on one H200.", "r²SCAN relaxation of a bicrystal and its third vector, in our DFT code, 2 runs (248 to 249 atoms): 17 to 28 s each on one H100.", "r²SCAN relaxation between two leads, in our DFT code, in which at least one calculation stopped for want of memory: 660 s on 32 vCPUs (AMD EPYC 9755).", "r²SCAN relaxation between two leads, in our DFT code, 2 runs (101 to 401 atoms): 417 to 2,861 s each on 32 vCPUs (Intel Xeon).", "r²SCAN transmission in our DFT code, 3 runs (142 to 569 atoms): 72 to 3,742 s each on one H100.", "PBEsol transmission in our DFT code, 3 runs (142 to 569 atoms): 69 to 1,896 s each on one H100.", "LAK transmission in our DFT code, 2 runs (143 to 569 atoms): 113 to 4,365 s each on one H100.", "LAK transmission in our DFT code (142 atoms): 1,920 s on 32 vCPUs (Intel Xeon).", "r²SCAN relaxation of a bicrystal and its third vector, in our DFT code, 2 runs (62 to 63 atoms): 61 to 163 s each on 16 vCPUs (Intel Xeon)."]}